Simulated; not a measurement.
{"title": "GaCl₂* + H* → GaCl* + HCl(g), at two bonded surface atoms (In–H and N–GaCl₂) on InN(10-10)", "sort": "elimination from an adsorbed fragment", "process": "epitaxy on InN from the vapour, or its doping, pretreatment or contamination", "equation": "GaCl₂* + H* → GaCl* + HCl(g)", "surface": "InN(10-10): the unreconstructed m-plane. It is clean but for the reacting site. The site is two bonded surface atoms (In and N), of which the first bears H and the second GaCl₂. In the equation, * marks a group on the surface.", "series": [{"series": "elimination from an adsorbed fragment, as the crystal changes (reaction: GaCl₂* + H* → GaCl* + HCl(g); face: (10-10); cover of the other sites: none; site: two bonded surface atoms; group's atom: the anion)", "what_changes": "the crystal", "here": "InN, at two bonded surface atoms (In–H and N–GaCl₂)"}, {"series": "elimination from an adsorbed fragment, as the reaction changes (crystal: InN; face: (10-10); cover of the other sites: none; site: two bonded surface atoms; group's atom: the anion)", "what_changes": "the reaction", "here": "GaCl₂* + H* → GaCl* + HCl(g), at two bonded surface atoms (In–H and N–GaCl₂)"}], "method": {"slab": "The slab has 6 atomic layers, and was built at the bulk's r²SCAN+rVV10 lattice constants. Its lowest two layers are held, as is the underside's ending of H. The top's reconstruction and cover were chosen, and weren't tested against others. For this record DFT relaxed all but the 48 held atoms of the slab's 116 (GaIn₄₈N₄₈H₁₇Cl₂), in a periodic cell of 14.15 by 11.41 Å at 90° (1.61 nm²) that is 25 Å high.", "dft": "Plane-wave PAW DFT in our DFT code, with a cutoff of 510 eV (around which the plane waves fade out), a 2×2 mesh of k-points shifted from Γ by 0.5 and 0.5 of a step, Gaussian smearing of 0.02 eV and a dipole correction. Each gas is one molecule in a box, at the same cutoff. Structures were converged on r²SCAN+rVV10's own forces, to 0.03 eV/Å unless a doubt says otherwise, by our optimiser, in which a learned potential only chooses the next point. Each energy is then a single point with a search for lower electronic states, magnetic ones included. The values in HSE06-D3(BJ), rev-vdW-DF2 and RPBE are such single points on r²SCAN+rVV10's structures, and not those methods' own minima or saddles. RPBE has no dispersion term, so can put a state that dispersion binds, as it does a large adsorbed molecule, far too high. The values on a finer k-mesh are single points on the same structures. VASP 6.6.1 repeated r²SCAN+rVV10's single points, with its own PAW datasets and a cutoff of 600 eV.", "search": "Paths were searched with the potential PET-MAD (PET-MAD-S 1.6, learned from r²SCAN without spin), with D3(BJ) added. From 2 choices of reacting atoms it relaxed 99 poses with the bonds half made, tried to climb from 7 of them to saddles, and drove the bonds from 10 other starts, and found 6 paths, repeats included. 2 of the lowest paths were then tried in DFT. The record gives one that runs downhill from the gas if there is one, and otherwise the lowest, preferring those without side reactions. Each saddle has a negative curvature in DFT, and was followed down on both sides. A lower path, or another reaction altogether, may exist. For the starting surface, DFT also began from a like step's form, with this step's elements put in and relaxed on a learned potential.", "zero_point_terms": "They are harmonic, from the vibrations of 8 atoms at and around the reacting bonds, with all the others held. Each is for r²SCAN+rVV10's own states, and needn't suit a method whose value is between others."}, "known_errors": ["This sort of step hasn't been checked against measurements. Where 17 of our saddles' energies from the gas were set against experiments, mostly for small molecules on silicon and metals, r²SCAN+rVV10 was off by 0.38 eV on average (70% of their mean size), and too low in 16. On the same structures the error was 0.30 eV (55%) in rev-vdW-DF2, 0.28 eV (51%) in RPBE.", "In 94 random steps of this kind, a second search with two to four times the tries found a path more than 0.1 eV lower, or one with no barrier, in 6, where barriers averaged 1.0 eV. Six slower ones hadn't ended, and neither search can find a mechanism that wasn't among its routes.", "On our structures, mostly of non-metals, VASP's single points repeated 133 of r²SCAN+rVV10's barriers to 0.008 eV on average (1% of their mean size), and 159 reaction energies to 0.012 eV (1%). A finer k-mesh moved such values by under 0.01 eV on average (under 1%), and by 0.17 eV at most.", "Energies are electronic ones, extrapolated to no smearing, with no zero-point, thermal or entropy terms and no spin–orbit coupling. They hold for this slab and coverage, and the slab's size wasn't varied for this case."], "doubts": ["Some of these results are doubtful; see the notes after them."], "reacting_bonds": {"site_and_mechanism": "the group's Cl leaves with the other site's H", "bonds_to_form": ["Cl115–H113"], "bonds_to_break": ["Ga114–Cl115", "In2–H113"]}, "outcome": "One saddle was found on the path. After that the atoms had to be dragged into the product's bonding, and fell out of it when they were let go, so the path's end is no minimum. The path's end lies 1.04 eV above the saddle, so the whole step needs more than its barrier. The path's largest rise is from intermediate 1 to the products apart.", "values": [{"quantity": "barrier, for a part of the step", "definition": "The energy of the saddle less that of the surface before the step. The path itself starts 0.45 eV above the latter, and no barrier between those two was calculated.", "eV": {"r²SCAN+rVV10": 0.72, "HSE06-D3(BJ)": 0.63, "rev-vdW-DF2": 0.68, "RPBE": 0.59, "r²SCAN+rVV10 on a finer k-mesh": 0.72, "r²SCAN+rVV10 in VASP": 0.72}, "agreement": "The slab's 3 methods with dispersion span 0.09 eV, or 12% of r²SCAN+rVV10's value.", "zero_point_term_to_add_eV": {"r²SCAN+rVV10": -0.01}}, {"quantity": "largest rise", "definition": "Each method's own largest rise from one state to a later one, between the reactants and the products, among the states that it calculated. In r²SCAN+rVV10 it's from intermediate 1 to the products apart.", "eV": {"r²SCAN+rVV10": 2.13, "HSE06-D3(BJ)": 2.06, "rev-vdW-DF2": 1.66, "RPBE": 1.27, "r²SCAN+rVV10 on a finer k-mesh": 2.12, "r²SCAN+rVV10 in VASP": 2.1}, "agreement": "The slab's 3 methods with dispersion span 0.47 eV, or 22% of r²SCAN+rVV10's value.", "zero_point_term_to_add_eV": {"r²SCAN+rVV10": -0.06}}, {"quantity": "reaction energy"}], "notes": ["Where two minima follow each other on the path, the saddle between them wasn't located. They can differ in conformation or in bonding.", "No rate is given, since the barrier or the vibrations that were calculated don't support one."], "states": {"about": "All of these are r²SCAN+rVV10's, unless a key names another method. An atom's number is its place in the cell, and a bonded neighbour is any atom within about 1.3 times the sum of the covalent radii, which at a saddle can be a mere contact. Energies count from the surface before the step, with any arriving gas far away. An imaginary wavenumber is from DFT's curvature along a direction that the optimiser's model gave, so its size is a lower limit. Stiff vibrations are the harmonic ones above 1300 cm⁻¹, of the atoms around the reacting bonds alone. A slab's gap and edges are those of the whole thin slab at its k-points, surface states and underside included, so they aren't the material's own. Those points omit Γ, so they can overstate even the slab's gap, and serve only to compare states. Where a molecule has no bound empty level, its LUMO is a state of its box. The dipole is the whole cell's, and is positive where its positive end is on top.", "in_order": [{"state": "the surface before the step", "is": "a minimum", "energy_eV": 0.0, "lengths_Å": {"Cl115–H113": 5.64, "Ga114–Cl115": 2.25, "In2–H113": 1.72}, "stiff_vibrations_per_cm": [1791], "bonded_neighbours_Å": {"In2": "H113 1.72, N23 2.18, N22 2.20, N6 2.23", "H113": "In2 1.72", "Ga114": "N7 1.96, N6 1.97, Cl115 2.25, Cl116 2.27", "Cl115": "Ga114 2.25, In11 2.98"}, "bader_charges_e": {"In2": 1.42, "H113": -0.33, "Ga114": 1.61, "Cl115": -0.63}, "gap_eV": {"r²SCAN+rVV10": 1.15, "HSE06-D3(BJ)": 1.79}, "band_edges_from_the_vacuum_eV": {"r²SCAN+rVV10": {"highest_filled": -5.68, "lowest_empty": -4.52}, "HSE06-D3(BJ)": {"highest_filled": -6.06, "lowest_empty": -4.27}}, "dipole_e_Å": 0.2}, {"state": "the path's start", "is": "a minimum", "energy_eV": 0.45, "lengths_Å": {"Cl115–H113": 5.37, "Ga114–Cl115": 2.23, "In2–H113": 1.72}, "other_bonds_since_the_reactants": "In10–Cl115 formed, and In3–Cl116, N7–Ga114 and In11–Cl115 parted"}, {"state": "the saddle", "is": "a saddle", "energy_eV": 0.72, "lengths_Å": {"Cl115–H113": 4.03, "Ga114–Cl115": 2.3, "In2–H113": 1.89}, "angles_deg": {"Ga114–Cl115–H113": 19, "In2–H113–Cl115": 110}, "imaginary_wavenumber_per_cm": 106, "bonded_neighbours_Å": {"In2": "H113 1.89, N23 2.12, N22 2.13, N6 2.21", "H113": "In2 1.89, Ga114 2.00", "Ga114": "N6 1.84, H113 2.00, Cl116 2.13, Cl115 2.30", "Cl115": "Ga114 2.30, In10 2.73"}, "bader_charges_e": {"In2": 1.5, "H113": -0.44, "Ga114": 1.56, "Cl115": -0.63}, "gap_eV": {"r²SCAN+rVV10": 1.17, "HSE06-D3(BJ)": 1.81}, "dipole_e_Å": 0.23, "other_bonds_since_the_reactants": "In10–Cl115 formed, and In3–Cl116, N7–Ga114 and In11–Cl115 parted"}, {"state": "intermediate 1", "is": "a minimum", "energy_eV": -0.25, "lengths_Å": {"Cl115–H113": 3.06, "Ga114–Cl115": 2.34, "In2–H113": 4.08}, "stiff_vibrations_per_cm": [2058], "bonded_neighbours_Å": {"In2": "N22 2.10, N23 2.12, N6 2.16, Cl116 2.59", "H113": "Ga114 1.53", "Ga114": "H113 1.53, N6 1.87, Cl115 2.34, Cl116 2.42", "Cl115": "Ga114 2.34, In10 2.67"}, "bader_charges_e": {"In2": 1.57, "H113": -0.31, "Ga114": 1.44, "Cl115": -0.65}, "gap_eV": {"r²SCAN+rVV10": 1.14, "HSE06-D3(BJ)": 1.77}, "dipole_e_Å": 0.29, "other_bonds_since_the_reactants": "In2–Cl116, In10–Cl115 and H113–Ga114 formed, and In3–Cl116, N7–Ga114 and In11–Cl115 parted"}, {"state": "the path's end", "is": "no minimum, but the point to which the atoms were dragged", "energy_eV": 1.76, "lengths_Å": {"Cl115–H113": 1.29, "Ga114–Cl115": 4.06, "In2–H113": 6.18}, "other_bonds_since_the_reactants": "In2–Cl116 formed, and In3–Cl116, N7–Ga114, In11–Cl115 and Ga114–Cl116 parted"}, {"state": "the surface after the step", "is": "a minimum", "bonded_neighbours_Å": {"In2": "N23 2.13, N22 2.13, N6 2.14, Cl116 2.47", "Ga114": "N6 1.93, Cl116 2.74"}, "bader_charges_e": {"In2": 1.59, "Ga114": 0.63}, "gap_eV": {"r²SCAN+rVV10": 1.16, "HSE06-D3(BJ)": 1.73}, "band_edges_from_the_vacuum_eV": {"r²SCAN+rVV10": {"highest_filled": -5.7, "lowest_empty": -4.54}, "HSE06-D3(BJ)": {"highest_filled": -6.0, "lowest_empty": -4.27}}, "dipole_e_Å": 0.2, "other_bonds_since_the_reactants": "In2–Cl116 formed, and In3–Cl116, N7–Ga114 and Ga114–Cl116 parted"}, {"state": "the leaving gas", "is": "a molecule of HCl", "lengths_Å": {"Cl115–H113": 1.28}, "stiff_vibrations_per_cm": [2974], "bonded_neighbours_Å": {"H113": "Cl115 1.28", "Cl115": "H113 1.28"}, "bader_charges_e": {"H113": 0.29, "Cl115": -0.29}, "homo_lumo_gap_eV": {"r²SCAN+rVV10": 7.77, "HSE06-D3(BJ)": 8.29}}]}, "structures": {"about": "Positions in Å of the reacting groups and the atoms that hold them, with the vacuum along +z. The slab is periodic in its plane, so two bonded atoms may be printed a cell apart. The minima and saddles are r²SCAN+rVV10's.", "the path's start": "In2 5.31 2.68 14.96; N6 5.27 4.94 14.85; In10 5.31 8.72 14.62; N22 3.57 2.15 13.79; N23 7.04 2.15 13.78; H113 5.39 2.28 16.63; Ga114 4.94 5.52 16.54; Cl115 5.42 7.63 17.05; Cl116 4.10 4.66 18.27", "the saddle": "In2 5.35 2.79 14.80; N6 5.24 4.99 14.67; In10 5.34 8.65 14.72; N22 3.58 2.12 13.83; N23 7.08 2.11 13.78; H113 5.65 3.24 16.61; Ga114 5.08 5.15 16.50; Cl115 5.91 7.24 16.99; Cl116 3.57 4.87 17.97", "the surface after the step": "In2 5.31 2.86 14.75; N6 5.31 5.00 14.74; In10 5.31 8.69 14.61; N22 3.55 2.13 13.79; N23 7.06 2.13 13.79; Ga114 5.31 5.62 16.57; Cl116 5.31 2.96 17.21"}, "notes_on_the_results": {"doubts": ["As relaxed, the path's start differs from the surface as it was built and described: it has gained 1 In–Cl bond.", "As relaxed, the surface differs from the surface as it was built and described: it has gained 1 N–Ga bond.", "DFT reached a form of the surface 0.45 eV below the one that it began from, and energies count from the lower. A state that doesn't share that form may be too high by about as much.", "The path's start lies 0.45 eV above the surface before the step. No path up to it was converged, so a higher saddle may lie there."]}, "run_times": ["relaxations with the learned potential PET-MAD and D3(BJ) (116 atoms): 42 s on 8 vCPUs (Intel Xeon).", "search for the step's paths with the learned potential PET-MAD and D3(BJ) (116 atoms): 2,249 s on 16 vCPUs (Intel Xeon).", "r²SCAN+rVV10 relaxation in our DFT code, with the learned potential PET-MAD choosing the steps, 4 runs (114 to 116 atoms): 95 to 292 s each on 16 vCPUs (AMD EPYC, Intel Xeon, Intel Xeon 6975P-C).", "r²SCAN+rVV10 single point in our DFT code, with a search for lower electronic states, 9 runs (114 to 116 atoms): 145 to 1,177 s each on 16 vCPUs (AMD EPYC, AMD EPYC 9755, Intel Xeon, Intel Xeon 6975P-C).", "r²SCAN+rVV10 search for saddles and their ends in our DFT code, with the learned potential PET-MAD choosing the steps (116 atoms): 11,855 s on 16 vCPUs (Intel Xeon).", "r²SCAN+rVV10 relaxation of a molecule in our DFT code, with the learned potential PET-MAD choosing the steps (2 atoms): 16 s on 8 vCPUs (AMD EPYC).", "r²SCAN+rVV10 single point of a molecule in our DFT code, with a search for lower electronic states, 2 runs (2 atoms): 22 s each on 8 vCPUs (AMD EPYC 9755, Intel Xeon).", "rev-vdW-DF2 single point of a molecule in our DFT code, with a search for lower electronic states (2 atoms): 14 s on 8 vCPUs (Intel Xeon).", "RPBE single point of a molecule in our DFT code, with a search for lower electronic states (2 atoms): 8 s on 8 vCPUs (Intel Xeon).", "HSE06-D3(BJ) single point of a molecule in our DFT code, with a search for lower electronic states (2 atoms): 14 s on 8 vCPUs (Intel Xeon).", "rev-vdW-DF2 single point in our DFT code, with a search for lower electronic states (116 atoms): 248 s on 16 vCPUs (AMD EPYC 9755).", "RPBE single point in our DFT code, with a search for lower electronic states (116 atoms): 274 s on 16 vCPUs (AMD EPYC 9755).", "HSE06-D3(BJ) single point in our DFT code, with a search for lower electronic states (116 atoms): 27 s on one H100.", "r²SCAN+rVV10 single point in our DFT code, with a search for lower electronic states (116 atoms): 541 s on 32 vCPUs (AMD EPYC 9755).", "rev-vdW-DF2 single points on 3 structures in our DFT code, with a search for lower electronic states (116 atoms): 721 s on 16 vCPUs (AMD EPYC 9755).", "RPBE single points on 3 structures in our DFT code, with a search for lower electronic states (116 atoms): 339 s on 16 vCPUs (AMD EPYC).", "HSE06-D3(BJ) single points on 3 structures in our DFT code, with a search for lower electronic states (116 atoms): 77 s on one H100.", "r²SCAN+rVV10 single points on 3 structures in our DFT code, with a search for lower electronic states (116 atoms): 1,704 s on 32 vCPUs (Intel Xeon).", "r²SCAN+rVV10 force constants by finite differences in our DFT code, 4 runs (114 to 116 atoms): 588 to 2,004 s each on 16 vCPUs (AMD EPYC, AMD EPYC 9755, Intel Xeon).", "r²SCAN+rVV10 force constants by finite differences in our DFT code (2 atoms): 33 s on 8 vCPUs (AMD EPYC 9755)."]}